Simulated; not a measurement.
{"film": "amorphous InGaZnO₄ of low density (5.24 g/cm³)", "defect": "one added H", "method": "Plane-wave PAW DFT in VASP 6.6.1, with the potentials In_d, Ga_d_GW, Zn, O and H, at 450 eV, in a periodic amorphous cell of about 72 metal atoms, made self-consistent at the one k-point (¼, ¼, ¼). Each run begins with a rough one in PBEsol, which in a charged cell gives a BRMIX warning, as it starts from neutral atoms. Every run is a single point at a structure that r²SCAN relaxed in our DFT code, in a cell that a learned potential had quenched. A defect's structure is a minimum from a search about one site. It needn't be the lowest there, nor its charge the stable one. The cell has one defect for about 100 O, and a uniform background cancels any charge. Its O are matched to the perfect film's by the least movement, which also names any vacant site, and a distance from the defect is from the nearest of that site and its H. The O K edge is the absorption of X-rays by one O's 1s electron, in the dipole approximation, as the mean of three polarisations. The cell is made self-consistent, without spin, with a whole 1s electron or half of one taken from that O and from the cell, in the meta-GGA r²SCAN or LAK. With that density held, the empty levels are found at four special k-points. A line's energy is its level, plus the cost in total energy of the whole hole in the same functional, plus one constant for each method, which puts crystalline ZnO's highest peak at 537.6 eV, the median of seven published spectra, which span 1.1 eV. Lines are Gaussians, 1 eV wide at half height, and there are no vibrations or excitations of a second electron. Everything is for 528 to 548 eV. The edge is where the cross-section first reaches 0.25 Mb, the mean energy is weighted by it, and a peak is a maximum that stands out by 3% of the highest. An initial-state shift is the depth of r²SCAN's 1s level with no hole, less the mean in the perfect cell. For that, the levels of the half of the atoms that lie furthest from the defect are aligned with the perfect cell's. The O is the hydroxyl's, or at a vacancy the one within 4 Å whose level the vacancy changes most, up or down. It's compared with the O at the same site of the perfect film. A film's spectrum would be the mean over all its O. The initial-state shifts aren't corrected for the charged defect's periodic images or background. In, Ga and Zn count as bonded to O within 2.65, 2.35 and 2.5 Å, and to H within 2.45, 2.2 and 2.25, and H to O within 1.3.", "film's_making": "The film is modelled by 8 cubic, periodic and stoichiometric cells of 168 atoms, with no surface and no hydrogen of their own. A learned potential cooled each from a melt, at 10 K/ps from 1,900 to 700 K, in a swollen box that it then released, which left it less dense, with wider voids. r²SCAN relaxed the cells to zero pressure, though a cube keeps a shear stress of about 1 GPa, and aged them: it put a vacancy (neutral, and +2) or a proton at each O, or a hydride beside each metal atom, relaxed, undid that and relaxed again, and kept any form that was over 0.04 eV lower with no O–O or metal–metal bond. A wider search can still find lower ones. A sputtered or ALD film isn't made so, and its structure may differ.", "known_errors": "At three sites in r²SCAN with a whole hole, a 3×3×3 mesh in place of the four k-points changed the cross-section by 1% on average, and moved the edge and peaks by at most 0.1 eV, though a faint peak can come or go. No larger cell was tried, and no second code has repeated a spectrum.", "lab_check": "Six measured peaks of crystalline β-Ga₂O₃, In₂O₃ and Mg(OH)₂ were compared with our nearest ones. On the scale that we had fixed beforehand, from the highest peaks of ZnO and MgO, r²SCAN's with a whole hole were 1.0 eV off on average, or 30% of the peaks' spacing, which misses our bar of 15%. That matched different peaks of MgO, so after seeing the spectra we set the scale here on ZnO alone. On it the miss is 0.5 eV (15%) with a whole hole in either functional, which is no fresh test. Half a hole does as well on the oxides, but gives no separate first peak in the hydroxide. The heights weren't checked, and we found no measured spectrum of a film like these or of a defect.", "series": "O K edges: added H atoms in amorphous InGaZnO₄ of low density (5.24 g/cm³)", "cell": {"name": "cell 8, site 75", "atoms_with_no_defect": "In24 Ga24 Zn24 O96", "side_Å": 13.34, "film's_density_g/cm³": 5.24}, "charge": "+1", "hydrogen_is": "a hydroxyl", "atoms_within_4_Å_of_the_defect_or_described_below,_by_their_numbers_in_this_cell,_xyz_in_Å": "H 168: 0.00 0.00 0.00; O 75: 0.53 -0.83 -0.17; O 138: -1.24 1.24 0.06; Ga 28: -0.32 -1.76 -1.63; Ga 25: 1.94 -1.24 0.98; O 163: -2.06 -1.57 -1.12; Zn 71: -2.62 0.11 1.12; Zn 51: -1.74 1.87 -1.71; Ga 42: -1.29 2.48 1.46; O 139: 0.33 -0.91 -3.09; O 158: 3.18 0.12 1.17; O 109: 1.56 -1.73 2.67; O 146: -2.57 -1.21 2.53; O 76: 2.85 -2.57 0.02; O 143: 0.10 2.80 2.63; O 160: -2.55 1.58 2.46; O 151: 0.16 -3.53 -1.71; Ga 31: -3.59 -0.57 -1.63", "O": "atom 75", "is": "a hydroxyl's O", "neighbours_(and_how_many_O_each_metal_has)": "Ga at 1.86 Å (4 O), Ga at 1.93 Å (4 O); H at 0.997 Å", "from_the_defect_Å": 1.0, "in_the_perfect_film": "Ga at 1.81 Å (4 O), Ga at 1.86 Å (4 O), Zn at 2.00 Å (4 O)", "moved_from_there_Å": 0.37, "initial-state_shift_in_r²SCAN_eV": 0.96, "of_which_the_change_from_the_perfect_film_eV": 1.17, "absorption_in_the_perfect_film": {"cross-section_in_Mb_at_every_0.5_eV_from_528_eV": {"r²SCAN, whole hole": "0.00 0.00 0.00 0.00 0.00 0.00 0.01 0.04 0.09 0.19 0.35 0.61 0.88 1.05 1.13 1.08 0.95 0.85 0.83 0.84 0.81 0.80 0.84 0.76 0.62 0.53 0.46 0.43 0.42 0.41 0.42 0.38 0.32 0.28 0.27 0.28 0.29 0.31 0.33 0.34 0.35", "r²SCAN, half a hole": "0.00 0.00 0.00 0.00 0.00 0.01 0.03 0.06 0.10 0.16 0.27 0.43 0.62 0.81 0.97 1.03 1.00 0.97 0.98 1.00 0.99 1.06 1.14 1.03 0.87 0.73 0.63 0.60 0.59 0.60 0.55 0.46 0.39 0.35 0.33 0.34 0.36 0.38 0.38 0.38 0.41", "LAK, whole hole": "0.00 0.00 0.00 0.00 0.00 0.00 0.02 0.05 0.12 0.23 0.42 0.68 0.92 1.07 1.15 1.07 0.87 0.78 0.76 0.75 0.74 0.77 0.79 0.69 0.57 0.51 0.44 0.42 0.41 0.39 0.38 0.35 0.31 0.29 0.28 0.28 0.30 0.32 0.33 0.32 0.34"}, "peaks_in_eV_(and_Mb)": {"r²SCAN, whole hole": "535.1 (1.13), 539.0 (0.84)", "r²SCAN, half a hole": "535.5 (1.03), 538.9 (1.14)", "LAK, whole hole": "535.1 (1.15), 538.9 (0.80)"}, "edge_eV": {"r²SCAN, whole hole": 532.72, "r²SCAN, half a hole": 532.91, "LAK, whole hole": 532.56}, "mean_energy_eV": {"r²SCAN, whole hole": 538.67, "r²SCAN, half a hole": 539.19, "LAK, whole hole": 538.57}}, "absorption_with_the_defect": {"cross-section_in_Mb_at_every_0.5_eV_from_528_eV": {"r²SCAN, whole hole": "0.00 0.00 0.00 0.00 0.00 0.00 0.00 0.00 0.00 0.00 0.02 0.06 0.16 0.32 0.54 0.78 0.89 0.91 0.98 1.06 1.29 1.56 1.57 1.52 1.28 0.84 0.56 0.46 0.42 0.40 0.40 0.42 0.44 0.49 0.49 0.44 0.37 0.31 0.29 0.28 0.30", "r²SCAN, half a hole": "0.00 0.00 0.00 0.00 0.00 0.00 0.00 0.00 0.00 0.01 0.03 0.07 0.12 0.21 0.37 0.51 0.58 0.66 0.73 0.79 0.91 1.04 1.13 1.20 1.47 1.81 1.62 1.08 0.76 0.64 0.61 0.61 0.65 0.67 0.65 0.57 0.48 0.40 0.37 0.38 0.38", "LAK, whole hole": "0.00 0.00 0.00 0.00 0.00 0.00 0.00 0.00 0.00 0.00 0.02 0.07 0.19 0.35 0.56 0.80 0.89 0.94 1.06 1.12 1.24 1.37 1.38 1.46 1.22 0.79 0.56 0.47 0.43 0.40 0.39 0.42 0.44 0.47 0.46 0.43 0.37 0.32 0.30 0.30 0.31"}, "peaks_in_eV_(and_Mb)": {"r²SCAN, whole hole": "538.7 (1.59), 544.7 (0.49)", "r²SCAN, half a hole": "540.6 (1.82), 544.5 (0.67)", "LAK, whole hole": "539.5 (1.46), 544.6 (0.47)"}, "edge_eV": {"r²SCAN, whole hole": 534.3, "r²SCAN, half a hole": 534.64, "LAK, whole hole": 534.21}, "mean_energy_eV": {"r²SCAN, whole hole": 539.78, "r²SCAN, half a hole": 540.71, "LAK, whole hole": 539.74}}, "change_from_the_perfect_film_eV": {"edge": {"r²SCAN, whole hole": 1.58, "r²SCAN, half a hole": 1.73, "LAK, whole hole": 1.65}, "mean energy": {"r²SCAN, whole hole": 1.11, "r²SCAN, half a hole": 1.52, "LAK, whole hole": 1.17}}, "run_times": ["r²SCAN ground state, with core levels and field gradients, in VASP, 2 runs (168 to 169 atoms): 573 to 601 s each on 16 vCPUs (AMD EPYC).", "r²SCAN single point with a core hole, and its absorption at that density, in VASP, 2 runs (168 to 169 atoms): 2,591 to 4,643 s each on 16 vCPUs (AMD EPYC).", "r²SCAN single point with half a core hole, and its absorption at that density, in VASP, 2 runs (168 to 169 atoms): 1,569 to 2,980 s each on 16 vCPUs (AMD EPYC, Intel Xeon).", "LAK single point with a core hole, and its absorption at that density, in VASP, 2 runs (168 to 169 atoms): 3,324 to 3,406 s each on 16 vCPUs (AMD EPYC).", "LAK ground state, with core levels and field gradients, in VASP, 2 runs (168 to 169 atoms): 772 to 1,224 s each on 16 vCPUs (Intel Xeon)."]}